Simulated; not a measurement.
{"formula": "BaRu2Ge2", "space_group": "I4/mmm", "property": "Bader charges", "method": {"name": "r²SCAN, with Bader's analysis of the density", "program": "our DFT code", "known_error": "In our tests on over 100 crystals, our DFT code's and VASP's mean charges of an element differed by 0.01 e in the median, and by about 0.3 e at most, in perchlorates, where our DFT code's match a calculation with all the electrons."}, "notes": ["A Bader charge is not an oxidation state: in a salt it's usually smaller, and in an alloy it also counts how the atoms share the space.", "Our own script averages the atoms' charges, and gives any maximum of the density on a bond between two like atoms of a non-metal or metalloid to those atoms.", "Electrons between the atoms, as in an electride, count as an atom's unless the density has a maximum there."], "caution": "The crystal's structure or ground state is in some doubt; see the notes after the results.", "structure": {"cell": {"a": 4.374, "c": 11.131}, "sites": [["Ba", "2a", 0, 0, 0], ["Ru", "4d", 0, 0.5, 0.25], ["Ge", "4e", 0, 0, 0.3436]], "relaxed_in": "r²SCAN", "starting_structure": "a calculated one from the Alexandria database"}, "values": {"mean_charges_e": {"Ba": 1.31, "Ru": -0.48, "Ge": -0.18}, "mean_basin_volumes_Å3": {"Ba": 25.7, "Ru": 20.2, "Ge": 20.2}}, "ground_state": {"method": "r²SCAN", "program": "our DFT code", "energy_above_hull_meV_per_atom": 26, "magnetic_order": "none"}, "notes_on_the_results": {"notes": ["The remaining notes are on the crystal's structure and ground state.", "The crystal lies 26 meV per atom above another structure of this formula, one from the Materials Project in space group Fddd."]}, "run_times": {"this_property": ["Our DFT code, r²SCAN single point with Bader charges (5 atoms, 864 k-points): 12 s on 4 vCPUs (AMD EPYC)."]}}